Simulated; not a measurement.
{"formula": "RbCdSbBr6", "space_group": "P312", "property": "band gap", "method": {"name": "HSE06, without phonons or spin–orbit coupling, but for the values that name the coupling", "program": "dft", "known_error": "In our tests on 31 oxides and halides of Zn, Cd, Ga, In, Ge, Sn or Sb, HSE06's gap was nearly always narrower than the measured one, by 0.55 eV on average."}, "notes": ["HSE06's band edges were sought on its k-mesh, at points where the ground state's bands lie at or near their edges, and where its own levels pointed to a narrower gap. So a place that symmetry doesn't fix is usually taken from those bands, and is only rough.", "The change that spin–orbit coupling makes to the gap is from HSE06 made self-consistent with it.", "Coordinates of k are in the reciprocal axes of the conventional cell."], "structure": {"cell": {"a": 7.223, "c": 7.255}, "sites": [["Rb", "1a", 0, 0, 0], ["Cd", "1d", "1/3", "2/3", 0.5], ["Sb", "1f", "2/3", "1/3", 0.5], ["Br", "6l", 0.0042, 0.3768, 0.2754]], "relaxed_in": "r²SCAN+rVV10", "starting_structure": "a calculated one from the Alexandria database"}, "values": {"band_gap_eV": 3.69, "gap_type": "direct", "valence_top_at": "near k = (0.67, −0.33, 0.21)", "conduction_bottom_at": "near k = (0.67, −0.33, 0.21)", "least_direct_gap_eV": 3.69, "band_gap_with_spin_orbit_eV": 3.39, "least_direct_gap_with_spin_orbit_eV": 3.39}, "ground_state": {"method": "r²SCAN+rVV10", "program": "dft", "energy_above_hull_meV_per_atom": 44, "band_gap_eV": 3.19, "band_gap_with_spin_orbit_eV": 2.91, "magnetic_order": "none"}, "run_times": {"this_property": ["HSE06 single point with band energies, 2 runs (9 atoms): 21 s (12 k-points, bands at 2 k-points) and 46 s (3×3×3 k-mesh, bands at 6 k-points) on 16 vCPUs (Intel Xeon).", "HSE06+SOC single point with band energies (9 atoms, 12 k-points, bands at 2 k-points): 3.5 min on 16 vCPUs (Intel Xeon).", "Together these used 74 vCPU-minutes."]}}